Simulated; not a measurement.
{"series": "elimination from an adsorbed fragment, as the site changes (reaction: SiH₂* → Si* + H₂(g); crystal: Si; face: (001)-2×1; cover of the other sites: none)", "what_changes": "the site", "about": "These values are gathered from the members' own records, and the series may have further members that aren't given here. A pair of members is compared in the methods that have both. The methods disagree on it if two put it in opposite orders, each by more than any stated margin, and it's otherwise too close to tell if one is within that margin. Signs are counted likewise. A percentage is null where the mean size is within the margin. Agreement between methods doesn't show that they're right.", "quantities": [{"quantity": "the barrier from the lowest earlier minimum on the surface to the saddle, in eV", "methods_and_checks": ["Plane-wave PAW DFT on slabs in the DFT code, with no zero-point terms. A learned potential proposed the structures, r²SCAN+rVV10 converged them, and any other method is a single point on those. This sort of step hasn't been checked against measurements. Where 17 of our saddles' energies from the gas were set against experiments, mostly for small molecules on silicon and metals, r²SCAN+rVV10 was off by 0.38 eV on average (70% of their mean size), and too low in 16. On the same structures the error was 0.30 eV (55%) in rev-vdW-DF2, 0.28 eV (51%) in RPBE. RPBE has no dispersion term, so can put a state that dispersion binds, as it does a large adsorbed molecule, far too high. The methods' agreement is therefore also counted without it."], "members": [{"member": "bridging neighbouring atoms of two dimers in one row (Si and Si)", "r²SCAN+rVV10": 1.95, "HSE06-D3(BJ)": 1.99, "rev-vdW-DF2": 1.84, "RPBE": 1.85}, {"member": "bridging the two atoms of one dimer (Si and Si)", "note": "Its own record lists a doubt.", "r²SCAN+rVV10": 1.78, "HSE06-D3(BJ)": 1.72, "rev-vdW-DF2": 1.56, "RPBE": 1.59}], "agreement": {"margin": 0.03, "all methods but RPBE": {"on_each_member's_sign": {"agree": 2, "disagree": 0}, "on_each_pair's_order": {"agree": 1, "disagree": 0}}, "all methods": {"on_each_member's_sign": {"agree": 2, "disagree": 0}, "on_each_pair's_order": {"agree": 1, "disagree": 0}}, "HSE06-D3(BJ) against r²SCAN+rVV10": {"on_each_member's_sign": {"agree": 2, "disagree": 0}, "on_each_pair's_order": {"agree": 1, "disagree": 0}, "mean_difference": -0.01, "mean_absolute_difference_as_percent_of_the_mean_size": 2.7, "mean_absolute_difference_in_changes_between_members_as_percent_of_their_mean_size": 58.8}, "rev-vdW-DF2 against r²SCAN+rVV10": {"on_each_member's_sign": {"agree": 2, "disagree": 0}, "on_each_pair's_order": {"agree": 1, "disagree": 0}, "mean_difference": -0.165, "mean_absolute_difference_as_percent_of_the_mean_size": 8.8, "mean_absolute_difference_in_changes_between_members_as_percent_of_their_mean_size": 64.7}, "RPBE against r²SCAN+rVV10": {"on_each_member's_sign": {"agree": 2, "disagree": 0}, "on_each_pair's_order": {"agree": 1, "disagree": 0}, "mean_difference": -0.145, "mean_absolute_difference_as_percent_of_the_mean_size": 7.8, "mean_absolute_difference_in_changes_between_members_as_percent_of_their_mean_size": 52.9}}}, {"quantity": "the largest rise on the whole way from the reactants to the products, any desorption included, in eV", "methods_and_checks": ["Plane-wave PAW DFT on slabs in the DFT code, with no zero-point terms. A learned potential proposed the structures, r²SCAN+rVV10 converged them, and any other method is a single point on those. This sort of step hasn't been checked against measurements. Where 17 of our saddles' energies from the gas were set against experiments, mostly for small molecules on silicon and metals, r²SCAN+rVV10 was off by 0.38 eV on average (70% of their mean size), and too low in 16. On the same structures the error was 0.30 eV (55%) in rev-vdW-DF2, 0.28 eV (51%) in RPBE. RPBE has no dispersion term, so can put a state that dispersion binds, as it does a large adsorbed molecule, far too high. The methods' agreement is therefore also counted without it."], "members": [{"member": "bridging neighbouring atoms of two dimers in one row (Si and Si)", "r²SCAN+rVV10": 1.95, "HSE06-D3(BJ)": 1.99, "rev-vdW-DF2": 1.84, "RPBE": 1.85}, {"member": "bridging the two atoms of one dimer (Si and Si)", "note": "Its own record lists a doubt.", "r²SCAN+rVV10": 1.78, "HSE06-D3(BJ)": 1.72, "rev-vdW-DF2": 1.56, "RPBE": 1.59}], "agreement": {"margin": 0.03, "all methods but RPBE": {"on_each_member's_sign": {"agree": 2, "disagree": 0}, "on_each_pair's_order": {"agree": 1, "disagree": 0}}, "all methods": {"on_each_member's_sign": {"agree": 2, "disagree": 0}, "on_each_pair's_order": {"agree": 1, "disagree": 0}}, "HSE06-D3(BJ) against r²SCAN+rVV10": {"on_each_member's_sign": {"agree": 2, "disagree": 0}, "on_each_pair's_order": {"agree": 1, "disagree": 0}, "mean_difference": -0.01, "mean_absolute_difference_as_percent_of_the_mean_size": 2.7, "mean_absolute_difference_in_changes_between_members_as_percent_of_their_mean_size": 58.8}, "rev-vdW-DF2 against r²SCAN+rVV10": {"on_each_member's_sign": {"agree": 2, "disagree": 0}, "on_each_pair's_order": {"agree": 1, "disagree": 0}, "mean_difference": -0.165, "mean_absolute_difference_as_percent_of_the_mean_size": 8.8, "mean_absolute_difference_in_changes_between_members_as_percent_of_their_mean_size": 64.7}, "RPBE against r²SCAN+rVV10": {"on_each_member's_sign": {"agree": 2, "disagree": 0}, "on_each_pair's_order": {"agree": 1, "disagree": 0}, "mean_difference": -0.145, "mean_absolute_difference_as_percent_of_the_mean_size": 7.8, "mean_absolute_difference_in_changes_between_members_as_percent_of_their_mean_size": 52.9}}}, {"quantity": "the reaction energy, in eV", "methods_and_checks": ["Plane-wave PAW DFT on slabs in the DFT code, with no zero-point terms. A learned potential proposed the structures, r²SCAN+rVV10 converged them, and any other method is a single point on those. This sort of step hasn't been checked against measurements. Where 17 of our saddles' energies from the gas were set against experiments, mostly for small molecules on silicon and metals, r²SCAN+rVV10 was off by 0.38 eV on average (70% of their mean size), and too low in 16. On the same structures the error was 0.30 eV (55%) in rev-vdW-DF2, 0.28 eV (51%) in RPBE. RPBE has no dispersion term, so can put a state that dispersion binds, as it does a large adsorbed molecule, far too high. The methods' agreement is therefore also counted without it."], "members": [{"member": "bridging neighbouring atoms of two dimers in one row (Si and Si)", "r²SCAN+rVV10": 1.26, "HSE06-D3(BJ)": 1.29, "rev-vdW-DF2": 1.09, "RPBE": 1.02}, {"member": "bridging the two atoms of one dimer (Si and Si)", "note": "Its own record lists a doubt.", "r²SCAN+rVV10": 1.74, "HSE06-D3(BJ)": 1.73, "rev-vdW-DF2": 1.4, "RPBE": 1.33}], "agreement": {"margin": 0.03, "all methods but RPBE": {"on_each_member's_sign": {"agree": 2, "disagree": 0}, "on_each_pair's_order": {"agree": 1, "disagree": 0}}, "all methods": {"on_each_member's_sign": {"agree": 2, "disagree": 0}, "on_each_pair's_order": {"agree": 1, "disagree": 0}}, "HSE06-D3(BJ) against r²SCAN+rVV10": {"on_each_member's_sign": {"agree": 2, "disagree": 0}, "on_each_pair's_order": {"agree": 1, "disagree": 0}, "mean_difference": 0.01, "mean_absolute_difference_as_percent_of_the_mean_size": 1.3, "mean_absolute_difference_in_changes_between_members_as_percent_of_their_mean_size": 8.3}, "rev-vdW-DF2 against r²SCAN+rVV10": {"on_each_member's_sign": {"agree": 2, "disagree": 0}, "on_each_pair's_order": {"agree": 1, "disagree": 0}, "mean_difference": -0.255, "mean_absolute_difference_as_percent_of_the_mean_size": 17.0, "mean_absolute_difference_in_changes_between_members_as_percent_of_their_mean_size": 35.4}, "RPBE against r²SCAN+rVV10": {"on_each_member's_sign": {"agree": 2, "disagree": 0}, "on_each_pair's_order": {"agree": 1, "disagree": 0}, "mean_difference": -0.325, "mean_absolute_difference_as_percent_of_the_mean_size": 21.7, "mean_absolute_difference_in_changes_between_members_as_percent_of_their_mean_size": 35.4}}}]}